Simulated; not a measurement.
{"formula": "C14H10ClN3S", "space_group": "P-1", "property": "electric field gradients and quadrupole couplings", "method": {"name": "r²SCAN+rVV10", "program": "dft", "known_error": "In our tests on 74 crystals, 83 quadrupole couplings of various elements lay typically 10% from the measured ones, and within 25% four times in five, though small ones can be far off."}, "notes": ["The gradients are for atoms at rest. Vzz is the tensor's principal value of largest size. A coupling is the size of eQVzz/h, for the isotope's tabulated quadrupole moment Q (Stone, IAEA, INDC(NDS)-0833, 2021). A site's number counts its element's sites in the structure's order.", "Our tests had no ²H, and no ¹⁴N in a molecule. Where water or a CH₃, NH₃ or NH₄ group turns, a measured coupling is an average, and can be far smaller.", "The remaining notes are on the crystal's structure and ground state.", "In a crystal of molecules, the gap in r²SCAN+rVV10 was typically 35 to 45% narrower than by G₀W₀ in our tests."], "caution": "Some of these results are doubtful; see the notes after them.", "structure": {"cell": {"a": 6.854, "b": 9.494, "c": 10.653, "alpha": 96.24, "beta": 107.21, "gamma": 94.42}, "sites": [["C", "2i", 0.0354, 0.2441, 0.4845], ["C", "2i", 0.0219, 0.1151, 0.8539], ["C", "2i", 0.0412, 0.6361, 0.3253], ["C", "2i", 0.0737, 0.1381, 0.1743], ["C", "2i", 0.0771, 0.9776, 0.8544], ["C", "2i", 0.0921, 0.7409, 0.4365], ["C", "2i", 0.1378, 0.4581, 0.7004], ["C", "2i", 0.1662, 0.6171, 0.2361], ["C", "2i", 0.1843, 0.8648, 0.1756], ["C", "2i", 0.2129, 0.3381, 0.5124], ["C", "2i", 0.2627, 0.4465, 0.6193], ["C", "2i", 0.2801, 0.1163, 0.2048], ["C", "2i", 0.3372, 0.9791, 0.2054], ["C", "2i", 0.3385, 0.6582, 0.0937], ["H", "2i", 0.0074, 0.8386, 0.6003], ["H", "2i", 0.0314, 0.2457, 0.1729], ["H", "2i", 0.1393, 0.2056, 0.8789], ["H", "2i", 0.1781, 0.5407, 0.7855], ["H", "2i", 0.2381, 0.9611, 0.8814], ["H", "2i", 0.3095, 0.3271, 0.4485], ["H", "2i", 0.3976, 0.2067, 0.2286], ["H", "2i", 0.3996, 0.5214, 0.6402], ["H", "2i", 0.3905, 0.4408, 0.0726], ["H", "2i", 0.4971, 0.9604, 0.23], ["N", "2i", 0.218, 0.4933, 0.1988], ["N", "2i", 0.2364, 0.7221, 0.1743], ["N", "2i", 0.3211, 0.5204, 0.1114], ["S", "2i", 0.4523, 0.7338, 0.9943], ["Cl", "2i", 0.3252, 0.8486, 0.4859]], "relaxed_in": "r²SCAN+rVV10", "starting_structure": "a measured one from the Crystallography Open Database"}, "values": {"sites": {"C1": {"Vzz_1e21_V_per_m2": 2.65, "asymmetry": 0.31}, "C2": {"Vzz_1e21_V_per_m2": 2.88, "asymmetry": 0.25}, "C3": {"Vzz_1e21_V_per_m2": -1.45, "asymmetry": 0.62}, "C4": {"Vzz_1e21_V_per_m2": 3.27, "asymmetry": 0.04}, "C5": {"Vzz_1e21_V_per_m2": 3.13, "asymmetry": 0.05}, "C6": {"Vzz_1e21_V_per_m2": -3.38, "asymmetry": 0.71}, "C7": {"Vzz_1e21_V_per_m2": 3.07, "asymmetry": 0.3}, "C8": {"Vzz_1e21_V_per_m2": -2.07, "asymmetry": 0.26}, "C9": {"Vzz_1e21_V_per_m2": -3.07, "asymmetry": 0.78}, "C10": {"Vzz_1e21_V_per_m2": 3.32, "asymmetry": 0.07}, "C11": {"Vzz_1e21_V_per_m2": 2.86, "asymmetry": 0.11}, "C12": {"Vzz_1e21_V_per_m2": 2.82, "asymmetry": 0.16}, "C13": {"Vzz_1e21_V_per_m2": 2.78, "asymmetry": 0.23}, "C14": {"Vzz_1e21_V_per_m2": -1.73, "asymmetry": 0.46}, "H1": {"Vzz_1e21_V_per_m2": 2.85, "asymmetry": 0.07, "isotope": "2H", "quadrupole_coupling_size_MHz": 0.197, "highest_NQR_line_MHz": 0.151}, "H2": {"Vzz_1e21_V_per_m2": 2.84, "asymmetry": 0.04, "isotope": "2H", "quadrupole_coupling_size_MHz": 0.196, "highest_NQR_line_MHz": 0.149}, "H3": {"Vzz_1e21_V_per_m2": 2.82, "asymmetry": 0.06, "isotope": "2H", "quadrupole_coupling_size_MHz": 0.195, "highest_NQR_line_MHz": 0.149}, "H4": {"Vzz_1e21_V_per_m2": 2.77, "asymmetry": 0.07, "isotope": "2H", "quadrupole_coupling_size_MHz": 0.191, "highest_NQR_line_MHz": 0.146}, "H5": {"Vzz_1e21_V_per_m2": 2.85, "asymmetry": 0.05, "isotope": "2H", "quadrupole_coupling_size_MHz": 0.197, "highest_NQR_line_MHz": 0.15}, "H6": {"Vzz_1e21_V_per_m2": 2.88, "asymmetry": 0.06, "isotope": "2H", "quadrupole_coupling_size_MHz": 0.199, "highest_NQR_line_MHz": 0.152}, "H7": {"Vzz_1e21_V_per_m2": 2.9, "asymmetry": 0.05, "isotope": "2H", "quadrupole_coupling_size_MHz": 0.2, "highest_NQR_line_MHz": 0.153}, "H8": {"Vzz_1e21_V_per_m2": 2.88, "asymmetry": 0.06, "isotope": "2H", "quadrupole_coupling_size_MHz": 0.199, "highest_NQR_line_MHz": 0.152}, "H9": {"Vzz_1e21_V_per_m2": 2.62, "asymmetry": 0.21, "isotope": "2H", "quadrupole_coupling_size_MHz": 0.181, "highest_NQR_line_MHz": 0.145}, "H10": {"Vzz_1e21_V_per_m2": 2.89, "asymmetry": 0.07, "isotope": "2H", "quadrupole_coupling_size_MHz": 0.2, "highest_NQR_line_MHz": 0.153}, "N1": {"Vzz_1e21_V_per_m2": -8.59, "asymmetry": 0.81, "isotope": "14N", "quadrupole_coupling_size_MHz": 4.24, "highest_NQR_line_MHz": 4.04}, "N2": {"Vzz_1e21_V_per_m2": -6.36, "asymmetry": 0.11, "isotope": "14N", "quadrupole_coupling_size_MHz": 3.14, "highest_NQR_line_MHz": 2.44}, "N3": {"Vzz_1e21_V_per_m2": -6.63, "asymmetry": 0.92, "isotope": "14N", "quadrupole_coupling_size_MHz": 3.28, "highest_NQR_line_MHz": 3.21}, "S": {"Vzz_1e21_V_per_m2": 22.5, "asymmetry": 0.38, "isotope": "33S", "quadrupole_coupling_size_MHz": 37.7, "highest_NQR_line_MHz": 19.3}, "Cl": {"Vzz_1e21_V_per_m2": 35.3, "asymmetry": 0.13, "Vzz_axis": "towards a neighbouring C", "isotope": "35Cl", "quadrupole_coupling_size_MHz": 69.8, "highest_NQR_line_MHz": 35.0}}}, "ground_state": {"method": "r²SCAN+rVV10", "program": "dft", "energy_above_hull_meV_per_atom": 279, "magnetic_order": "none"}, "notes_on_the_results": {"notes": ["By Löwdin's projections, Cl's p orbital along the axis of Vzz holds 1.27 electrons, and the two across it 1.93 each on average. These counts move charge from anions to cations, so they compare only between sites with like neighbours, and to about 0.03 electron. In our tests such counts followed large changes of a gradient, but not always those of about 10%.", "Where the asymmetry is near 1, Vzz's sign and axis say little.", "The remaining notes are on the crystal's structure and ground state.", "Its volume ends 7% smaller than in the measured structure from which it began. The calculation leaves out thermal and zero-point expansion."]}, "run_times": {"this_property": ["r²SCAN+rVV10 single point with electric field gradients (58 atoms, 72 k-points): 21 s on 16 vCPUs (AMD EPYC).", "r²SCAN+rVV10 single point (58 atoms, 72 k-points): 45 s on 16 vCPUs (AMD EPYC).", "Together these used 18 vCPU-minutes."]}}